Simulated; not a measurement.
{"formula": "CdClF", "space_group": "R-3m", "property": "band gap", "method": {"name": "HSE06, without phonons or spin–orbit coupling, but for the values that name the coupling", "program": "dft"}, "notes": ["Coordinates of k are in the reciprocal axes of the conventional cell."], "structure": {"cell": {"a": 3.829, "c": 26.552}, "sites": [["Cd", "6c", 0, 0, 0.1078], ["Cl", "6c", 0, 0, 0.3886], ["F", "6c", 0, 0, 0.1943]], "relaxed_in": "r²SCAN+rVV10", "starting_structure": "a calculated one from the Alexandria database"}, "values": {"band_gap_eV": 4.57, "gap_type": "indirect, but nearly direct", "valence_top_at": "zone-boundary point k = (0, 0, 1.5)", "conduction_bottom_at": "Γ", "least_direct_gap_eV": 4.59, "least_direct_gap_at": "Γ", "band_gap_with_spin_orbit_eV": 4.54}, "ground_state": {"method": "r²SCAN+rVV10", "program": "dft", "energy_above_hull_meV_per_atom": 4, "band_gap_eV": 3.62, "magnetic_order": "none"}, "notes_on_the_results": {"notes": ["The gap with spin–orbit coupling is HSE06's, less the 0.03 eV that the coupling takes from the gap in r²SCAN on this structure."], "on_the_method": {"known_error": "In our tests on ten ionic halides to which it gave 4 to 6 eV, HSE06 was 1.1 to 2.6 eV narrower than the measured band gap."}}, "run_times": {"this_property": ["HSE06 single point with band energies (6 atoms, 50 k-points, bands at 4 k-points): 18 s on 16 vCPUs (Intel Xeon).", "r²SCAN single point, 2 runs (6 atoms): 3 s (100 k-points) and 4 s (432 k-points) on 4 vCPUs (AMD EPYC).", "r²SCAN single point with band energies, 2 runs (6 atoms, 100 k-points): 4 s (bands at 81 k-points) and 5 s (bands at 7 k-points) on 4 vCPUs (AMD EPYC).", "r²SCAN+SOC single point with band energies (6 atoms, 100 k-points, with a search for the band edges over many further k-points): 5 s on 16 vCPUs (AMD EPYC).", "Together these used 7.2 vCPU-minutes.", "Of these, the runs added for a study of the band edges with spin–orbit coupling (methods run: r²SCAN, r²SCAN+SOC) used 2.4 vCPU-minutes.", "A calculation may also rest on runs that weren't added for it."]}}